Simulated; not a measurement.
{"formula": "RuZn8", "space_group": "I4/mmm", "property": "Mössbauer parameters", "of": {"nucleus": "99Ru"}, "method": {"name": "r²SCAN", "program": "dft", "known_error": "In our tests its isomer shifts missed 11 measured ones by 0.06 mm/s on average, of a range of 1.9."}, "notes": ["The parameters are for atoms at rest. Velocities are for the γ ray of 89.4 keV. The coupling is eQVzz, for the excited level's tabulated quadrupole moment Q of +231 mb (Stone, IAEA, INDC(NDS)-0833, 2021).", "The hyperfine field rests on the calculated magnetic order, leaves out its orbital and dipolar parts, which can be as large, and isn't given as a value. In our tests on two oxides, with parallel spins, it was 0.9 and 2.9 times the measured one.", "The isomer shift is against Ru metal, from the density at the nucleus by a straight line that is fitted to the measured shifts of 11 sites. Four of those are complex ions, which we calculated in salts of our own choice. We haven't compared this nucleus's calculated couplings with measured ones.", "The gradients are those of the magnetic state, whose order, uneven filling of the orbitals or slight distortion can give a site a gradient or an asymmetry that the structure's symmetry forbids."], "caution": "The crystal's structure or ground state is in some doubt; see the notes after the results.", "structure": {"cell": {"a": 8.309, "c": 3.592}, "sites": [["Ru", "2a", 0, 0, 0], ["Zn", "8h", 0.3343, 0.3343, 0], ["Zn", "8i", 0.3322, 0, 0]], "relaxed_in": "r²SCAN", "starting_structure": "a calculated one from the Alexandria database"}, "values": {"sites": {"Ru": {"isomer_shift_mm_per_s": -0.66, "quadrupole_coupling_mm_per_s": 0.47, "Vzz_1e21_V_per_m2": 6.01, "asymmetry": 0, "Vzz_axis": "along c", "contact_hyperfine_field_T": null}}}, "ground_state": {"method": "r²SCAN", "program": "dft", "energy_above_hull_meV_per_atom": 98, "magnetic_order": "antiferromagnetic", "kind_of_order_is_decided_in_this_method": false}, "notes_on_the_results": {"notes": ["At Ru the calculation gives a contact hyperfine field of size 7.7 T.", "By Löwdin's projections, Ru's d orbitals hold 8.09 electrons, and dxy + dx²−y² − (dxz + dyz)/2 − dz² is +0.17, with z along the axis of Vzz. These counts move charge from anions to cations, so they compare only between sites with like neighbours, and to about 0.03 electron. A positive imbalance makes Vzz more positive, but uneven p orbitals, which aren't counted, often outweigh it.", "The remaining notes are on the crystal's structure and ground state.", "The magnetic order is undecided, since the lowest states are too close to rank with confidence. DFT often gives a metal weak moments that the real one lacks, so this one's may not be real.", "The ground state leaves out spin–orbit coupling, which is strong on Ru, and can change or remove the moments, and with them the order and any gap."]}, "run_times": {"this_property": ["r²SCAN single point with electric field gradients, 2 runs (18 atoms, spin-polarised): 42 s (350 k-points) and 2.5 min (792 k-points) on 16 vCPUs (Intel Xeon).", "r²SCAN single point (18 atoms, 540 k-points, spin-polarised): 2.4 min on 16 vCPUs (Intel Xeon).", "Together these used 89 vCPU-minutes."]}}